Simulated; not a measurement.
{"formula": "Eu3Rh8B6", "space_group": "Fmmm", "property": "plasma frequency and Fermi velocity", "method": {"name": "r²SCAN", "program": "The DFT code and BoltzTraP2 26.3.1", "known_error": "In our tests on 28 metals, its plasma frequencies missed the measured ones by 13% in the median and were mostly too high, most of all in the magnets Fe and FeSn, at 1.7 and 2.6 times the measured."}, "notes": ["BoltzTraP2 interpolated the bands from 1066 irreducible k-points. The sums over the Fermi surface are at 300 K, without spin–orbit coupling. The plasma frequency is Drude's, unscreened. All electrons are taken to have one mean free path λ, which isn't calculated. Correlations that make electrons heavier are left out.", "These are the figures of the magnetic order that is given, and can change much with that order.", "The remaining notes are on the crystal's structure and ground state.", "r²SCAN puts Eu's filled 4f levels too high, which narrows the gap of a compound of divalent Eu or closes it, and its volume can be 5% too small. It also binds trivalent Eu too weakly, by about 0.6 eV for each Eu atom beyond its usual error, in our test against measurement.", "r²SCAN can choose the wrong magnetic order in a metal."], "structure": {"cell": {"a": 5.534, "b": 9.857, "c": 17.089}, "sites": [["Eu", "4a", 0, 0, 0], ["Eu", "8i", 0, 0, 0.1815], ["Rh", "8f", 0.25, 0.25, 0.25], ["Rh", "8i", 0, 0, 0.4131], ["Rh", "16j", 0.25, 0.25, 0.0848], ["B", "8h", 0, 0.334, 0], ["B", "16m", 0, 0.1617, 0.3293]], "relaxed_in": "r²SCAN", "starting_structure": "a measured one from the Crystallography Open Database"}, "values": {"plasma_frequency_eV": 2.59, "rms_fermi_velocity_1e5_m_per_s": 2.65, "resistivity_times_mean_free_path_1e-16_ohm_m2": 24.3, "lowest_plasma_frequency_eV": 2.28, "highest_plasma_frequency_eV": 2.92, "resistivity_times_mean_free_path_along_best_axis_1e-16_ohm_m2": 19.6, "resistivity_times_mean_free_path_along_worst_axis_1e-16_ohm_m2": 27.8, "spin_polarisation_of_current_percent": -38}, "ground_state": {"method": "r²SCAN", "program": "dft", "energy_above_hull_meV_per_atom": 0, "magnetic_order": "ferromagnetic"}, "notes_on_the_results": {"notes": ["The plasma frequency is 2.92 eV along a, 2.52 along b and 2.28 along c, with a root mean square of 2.59.", "The resistivity times λ is 19.6 × 10⁻¹⁶ Ω m² along a, 27.3 along b and 27.8 along c, with a harmonic mean of 24.3.", "The mean plasma frequency is 1.44 eV for the majority spin and 2.15 eV for the minority spin, which add in squares. In these sums the two spins have 0.38 and 0.12 states per eV and atom, with root-mean-square velocities of 1.69 and 4.58 × 10⁵ m/s. With one relaxation time, the current's spin polarisation is 38%, in favour of the minority spin."]}, "run_times": {"this_property": ["r²SCAN single point with band energies, 11 runs (17 atoms, 480 k-points, spin-polarised): from 27 s (bands at 70 k-points) to 77 s (bands at 320 k-points) on 16 vCPUs (AMD EPYC), summing to 11 min.", "BoltzTraP2, band interpolation and Boltzmann transport, 4 runs (17 atoms): from 11 s (30 bands, 433 irreducible k-points) to 15 s (30 bands, 1,066 irreducible k-points) on 4 vCPUs (AMD EPYC), summing to 53 s.", "Together these used 2.9 vCPU-hours."]}}